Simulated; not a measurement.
{"formula": "Mg5Pd3Ag", "space_group": "P6_3/mcm", "property": "plasma frequency and Fermi velocity", "method": {"name": "r²SCAN", "program": "The DFT code and BoltzTraP2 26.3.1", "known_error": "In our tests on 28 metals, its plasma frequencies missed the measured ones by 13% in the median and were mostly too high, most of all in the magnets Fe and FeSn, at 1.7 and 2.6 times the measured."}, "notes": ["BoltzTraP2 interpolated the bands from 7072 irreducible k-points. The sums over the Fermi surface are at 300 K, without spin–orbit coupling. The plasma frequency is Drude's, unscreened. All electrons are taken to have one mean free path λ, which isn't calculated. Correlations that make electrons heavier are left out."], "structure": {"cell": {"a": 7.962, "c": 5.599}, "sites": [["Mg", "4d", "1/3", "2/3", 0], ["Mg", "6g", 0.3022, 0, 0.25], ["Pd", "6g", 0.6326, 0, 0.25], ["Ag", "2b", 0, 0, 0]], "relaxed_in": "r²SCAN", "starting_structure": "a calculated one from the Alexandria database"}, "values": {"plasma_frequency_eV": 6.41, "rms_fermi_velocity_1e5_m_per_s": 8.98, "resistivity_times_mean_free_path_1e-16_ohm_m2": 11.3, "lowest_plasma_frequency_eV": 6.11, "highest_plasma_frequency_eV": 6.56, "resistivity_times_mean_free_path_along_best_axis_1e-16_ohm_m2": 11.1, "resistivity_times_mean_free_path_along_worst_axis_1e-16_ohm_m2": 11.7}, "ground_state": {"method": "r²SCAN", "program": "dft", "energy_above_hull_meV_per_atom": 63, "magnetic_order": "none"}, "notes_on_the_results": {"notes": ["The plasma frequency is 6.56 eV in the ab plane and 6.11 along c, with a root mean square of 6.41. On their own k-mesh, these sums have 0.33 states per eV and atom at the Fermi level.", "The resistivity times λ is 11.1 × 10⁻¹⁶ Ω m² in the ab plane and 11.7 along c, with a harmonic mean of 11.3."]}, "run_times": {"this_property": ["r²SCAN single point with band energies, 25 runs (18 atoms, 175 k-points): from 9 s (bands at 35 k-points) to 76 s (bands at 785 k-points) on 16 vCPUs, summing to 21 min.", "BoltzTraP2, band interpolation and Boltzmann transport, 6 runs (18 atoms): from 12 s (8 bands, 35 irreducible k-points) to 1.7 min (8 bands, 2,592 irreducible k-points) on 4 vCPUs (AMD EPYC), summing to 3.0 min.", "BoltzTraP2, band interpolation and Boltzmann transport (18 atoms, 8 bands, 7,072 irreducible k-points): 5.8 min on 32 vCPUs (AMD EPYC).", "Together these used 8.8 vCPU-hours."]}}